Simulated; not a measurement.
{"formula": "RbCeCu2F8", "space_group": "I422", "property": "refractive index and optical absorption", "method": {"name": "r²SCAN+U by independent particles, moved to HSE06's gap, without excitons, local fields, phonons or spin–orbit coupling", "program": "dft"}, "notes": ["Coordinates of k are in the reciprocal axes of the conventional cell.", "The remaining notes are on the crystal's structure and ground state.", "r²SCAN+U can choose the wrong magnetic order, or give one to a crystal that really has none."], "caution": "Some of these results are doubtful; see the notes after them.", "values": {"refractive_index_at_589_nm": null, "onset_of_direct_absorption_at_1_per_μm_eV": null}, "structure": {"cell": {"a": 5.904, "c": 10.493}, "sites": [["Rb", "2a", 0, 0, 0], ["Ce", "2b", 0, 0, 0.5], ["Cu", "4d", 0, 0.5, 0.25], ["F", "16k", 0.133, 0.3084, 0.6256]], "relaxed_in": "r²SCAN+U (U = 1 eV on Ce)", "starting_structure": "a calculated one, made by putting other elements into a structure from the Materials Project or the Crystallography Open Database and relaxing it with the learned potential PET-OMat"}, "ground_state": {"method": "r²SCAN+U", "program": "dft", "energy_above_hull_meV_per_atom": 37, "magnetic_order": "ferrimagnetic", "kind_of_order_is_decided_in_this_method": false}, "notes_on_the_results": {"notes": ["The unshifted direct gap is under 0.15 eV. The dipoles grow as one over that gap, and a shift doesn't shrink them, so the absorption near the edge can be far too high. So none of the figures in these notes is given as a value.", "Optical spectrum by independent particles, in the DFT code with r²SCAN+U, without excitons, local fields, phonons or spin–orbit coupling. Every transition is moved up by 1.73 eV, which makes the least direct gap 1.88 eV, as in HSE06. The band gap in HSE06 is 1.85 eV, and without phonons nothing is absorbed between the two.", "The transition across r²SCAN+U's least direct gap, at the zone-boundary point k = (0.5, 0.5, 0), is weak: its Kane energy 2|p|²/m is 0.02 eV, as a mean over polarisations (0.00 across c and 0.05 along c). No transition at that point up to 3.0 eV higher has a mean Kane energy of 1 eV. But absorption is strong just above that gap, from transitions at other k-points, so this one doesn't describe the edge, which is given no Kane energy.", "Averaged over polarisations, absorption reaches 1 per μm (10⁴ cm⁻¹) at 1.88 eV, which is 0.02 eV above the band gap of 1.85 eV, and 10 per μm at 1.89 eV. At 589 nm (2.10 eV) it is 48 per μm.", "The polarisations' onsets lie close together: their spread, from where one reaches 1 per μm to where all do, is 0.01 eV.", "Up to 9 eV, the mean ε₂, smoothed by 0.1 eV, has 5 peaks, of which the lowest in energy and the most prominent are 9.0 at 2.0 eV, 0.76 at 6.4 eV, 0.95 at 7.2 eV and 1.2 at 7.8 eV.", "With the ions held, the mean permittivity is 3.24 in the static limit, for a long-wave index of 1.80 and a birefringence of 0.237. At 589 nm the mean refractive index is 1.05 (1.37 across c and 0.80 along c), with a birefringence of 1.602. That photon's energy lies above the direct gap, so the index there is the real part of a complex one, and can change fast with the wavelength. The mean index doesn't rise from 656 nm to 486, where it is 3.72 and 0.92, so it has no Abbe number.", "Sunlight (AM1.5G) offers 18.2 mA/cm² above the band gap of 1.85 eV, of which a film 500 nm thick on a mirror, with no reflection at its front, absorbs 10.0. With only the radiative loss of a perfect absorber with that gap, the film's efficiency would be 14.2%.", "The shift exceeds the gap that it corrects, so the strength of the absorption near the edge is uncertain. In a magnet one shift for all transitions is crude, and those within an ion's own shell, which colour many such crystals, are missing. Its magnetic order, with its orbitals, has less symmetry than the given structure, and so adds to any difference between polarisations. Domains, or warmth, would average that part out. r²SCAN+U misplaces the f levels of Ce, so the transitions from or to them are unreliable.", "The order of its spins splits polarisations that the given structure makes alike, so the spread of the onsets is unsure, and the birefringence may owe something to that order.", "The remaining notes are on the crystal's structure and ground state.", "The magnetic order is undecided, since the lowest states are too close to rank with confidence.", "The gap depends on the order: in r²SCAN+U and on the same k-points, another state, with opposed spins and no net moment, has a gap of 0.24 eV.", "An order of the f orbitals shifts atoms by up to 0.01 Å, which is averaged out in the structure that is given.", "The crystal has moments on Cu, which has no U, and in our tests on such compounds so narrow a gap in r²SCAN+U was typically a seventh of HSE06's."], "on_the_method": {"known_error": "Our tests don't cover a spectrum that fails its checks."}}, "run_times": {"this_property": ["HSE06 single point with band energies (12 atoms, 45 k-points, bands at 6 k-points, spin-polarised): 18 min on 16 vCPUs (Intel Xeon).", "r²SCAN+U single point with independent-particle optics, 2 runs (12 atoms, 480 k-points, spin-polarised): 2.0 min (1 k-point for the optics, 27 empty bands) and 11 min (51 empty bands, k·p interpolation between the k-points) on 16 vCPUs (AMD EPYC).", "Together these used 8.2 vCPU-hours."]}}